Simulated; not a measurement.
{"formula": "C9H12BrNO3S", "space_group": "P-1", "property": "effective masses", "method": {"name": "r²SCAN+rVV10 without spin–orbit coupling or phonons, as the bare bands' conductivity masses, averaged over each edge's carriers at 300 K", "program": "The DFT code and BoltzTraP2 26.3.1"}, "notes": ["A carrier's mass is the harmonic mean over directions.", "The distance to the next band is the least at one k-point, among the states within 0.1 eV of the edge.", "Values are capped at 50 mₑ. A heavier mass is only rough, and the interpolation's noise can make it far too light.", "Coordinates of k are in the reciprocal axes of the conventional cell.", "The remaining notes are on the crystal's structure and ground state.", "In a crystal of molecules, the gap in r²SCAN+rVV10 was typically 35 to 45% narrower than by G₀W₀ in our tests."], "caution": "Some of these results are doubtful; see the notes after them.", "structure": {"cell": {"a": 5.687, "b": 9.523, "c": 10.565, "alpha": 114.96, "beta": 89.65, "gamma": 99.74}, "sites": [["C", "2i", 0.0483, 0.2613, 0.2052], ["C", "2i", 0.0218, 0.6011, 0.7605], ["C", "2i", 0.1728, 0.8503, 0.7935], ["C", "2i", 0.2078, 0.0281, 0.8637], ["C", "2i", 0.2414, 0.8027, 0.638], ["C", "2i", 0.267, 0.7123, 0.1165], ["C", "2i", 0.2867, 0.6289, 0.7407], ["C", "2i", 0.3196, 0.6445, 0.6], ["C", "2i", 0.4285, 0.945, 0.6566], ["H", "2i", 0.087, 0.5125, 0.2621], ["H", "2i", 0.0394, 0.0709, 0.8874], ["H", "2i", 0.227, 0.2351, 0.1926], ["H", "2i", 0.1524, 0.7754, 0.1956], ["H", "2i", 0.214, 0.5473, 0.5113], ["H", "2i", 0.197, 0.5861, 0.0709], ["H", "2i", 0.321, 0.0738, 0.9612], ["H", "2i", 0.2853, 0.7523, 0.0336], ["H", "2i", 0.4583, 0.9578, 0.5604], ["H", "2i", 0.3946, 0.5546, 0.7594], ["H", "2i", 0.4022, 0.0649, 0.3012], ["H", "2i", 0.5076, 0.6522, 0.5774], ["O", "2i", 0.2999, 0.351, 0.9023], ["O", "2i", 0.3599, 0.7931, 0.8392], ["O", "2i", 0.4849, 0.276, 0.6737], ["N", "2i", 0.3238, 0.0747, 0.7579], ["S", "2i", 0.4482, 0.258, 0.8017], ["Br", "2i", 0.0289, 0.2099, 0.4846]], "relaxed_in": "r²SCAN+rVV10", "starting_structure": "a measured one from the Crystallography Open Database"}, "values": {"electron_mass_mₑ": 8.5, "electron_masses_by_direction_mₑ": {"at 19° from [110]": 5.5, "at 20° from [1−1−1]": 7.0, "at 8° from [101]": 33}, "electron_density_of_states_mass_mₑ": 7.7, "effective_density_of_conduction_states_at_300_K_per_cm3": 5.3e+20, "conduction_bottom_at": "zone-boundary point k = (0.5, −0.5, 0.5)", "distance_to_the_next_conduction_band_eV": 0.02, "hole_mass_mₑ": 5.0, "hole_masses_by_direction_mₑ": {"at 6° from a": 2.0, "at 7° from c": 11, "at 4° from the normal to the ac plane": "over 50"}, "hole_density_of_states_mass_mₑ": 6.6, "effective_density_of_valence_states_at_300_K_per_cm3": 4.3e+20, "valence_top_at": "Γ", "distance_to_the_next_valence_band_eV": 0.0}, "ground_state": {"method": "r²SCAN+rVV10", "program": "dft", "energy_above_hull_meV_per_atom": 305, "magnetic_order": "none"}, "notes_on_the_results": {"notes": ["Holes, whose edge lies at Γ: 2.05 mₑ at 6° from a, 11.1 at 7° from c and 59 at 4° from the normal to the ac plane, with a harmonic mean of 5.04. Their density-of-states mass, with all bands and valleys, is 6.65 mₑ. At the edge's own wavevector, the next band lies 0.11 eV lower. Among the states within 0.1 eV of the edge, that vertical distance falls to zero.", "HSE06 puts the valence top at zone-boundary point k = (0, 0, 0.5), so the holes' masses may differ from these.", "The remaining notes are on the crystal's structure and ground state.", "Its volume ends 8% smaller than in the measured structure from which it began. The calculation leaves out thermal and zero-point expansion."], "on_the_method": {"known_error": "We have no test on crystals of molecules or on bands as narrow as its electrons' and holes', whose masses depend strongly on the functional, and whose real carriers often hop as small polarons."}}, "run_times": {"this_property": ["r²SCAN+rVV10 single point with band energies, 6 runs (54 atoms, 24 k-points): from 7 s (bands at 1 k-point) to 64 s (bands at 304 k-points) on 16 vCPUs (AMD EPYC), summing to 3.1 min.", "BoltzTraP2, band interpolation and Boltzmann transport (54 atoms, 8 bands, 368 irreducible k-points): 7 s on 4 vCPUs (AMD EPYC).", "Together these used 50 vCPU-minutes."]}}